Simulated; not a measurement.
{"formula": "Ba2Ir0.733Sn0.267O4", "space_group": "I4/mmm", "property": "random alloy", "of": {"alloy": "Ba2Ir1-xSnxO4", "x": 0.267}, "method": {"name": "r²SCAN on a special quasirandom cell of 105 atoms, at 0 K and without the entropy of mixing", "program": "The DFT code, and icet 4.0 for the arrangement", "known_error": "We have no test on such alloys, and in our tests on eight alloys of two metals, the mixing energy missed the measured or fitted one by 17 meV per atom on average, and by 48 in Cu–Au."}, "notes": ["In our tests two codes' mixing energies differed by up to 1.3 meV per atom, which here would be 0.05 eV in the interaction parameter.", "In our tests on metals, r²SCAN made strong magnets' moments 14% too large on average, and gave moments to many that have no magnetic order, which can also shift a mixing energy.", "Without a U, r²SCAN's gap in a compound with moments on an open d shell can be several times too narrow, or missing.", "Spin–orbit coupling is left out, though it is strong on Ir, and can change or remove the moments, and with them the order and any gap.", "The cell holds only 4 Sn atoms, so it is a rough stand-in for a random alloy.", "The distances are means over each shared site's 6 nearest atoms.", "The formation energy is relative to bcc Ba, fcc Ir, grey Sn and O₂ molecules."], "structure": {"cell": {"a": 4.057, "c": 13.332}, "sites": [["Ba", "4e", 0, 0, 0.3546], [{"Ir": 0.733, "Sn": 0.267}, "2a", 0, 0, 0], ["O", "4c", 0, 0.5, 0], ["O", "4e", 0, 0, 0.1544]], "relaxed_in": "r²SCAN", "starting_structure": "one between the relaxed Ba2IrO4 and Ba2SnO4, both begun in the structure of Ba2IrO4, which is a calculated one from the Materials Project"}, "values": {"mixing_energy_meV_per_atom": -0.6, "interaction_parameter_eV_per_shared_site": -0.022, "formation_energy_eV_per_atom": -2.256, "net_spin_moment_μB_per_atom": 0.1, "mean_sizes_of_spin_moments_in_atomic_spheres_μB": {"Ir": 0.45, "O": 0.06}, "density_g_per_cm3": 7.74, "volume_Å3_per_atom": 15.67, "volume_above_vegards_law_percent": 0.1, "mean_nearest_neighbour_distances_Å": {"Ir–O": 2.03, "Sn–O": 2.06}}, "ground_state": {"method": "r²SCAN", "program": "dft", "energy_above_hull_meV_per_atom": 9}, "notes_on_the_results": {"notes": ["The cell has no gap in r²SCAN, so HSE06 wasn't run.", "By a learned potential, Ba2IrO4 would distort in this structure and gain 1 meV per atom. Its energy and volume leave that out, while the alloy's cell was free to distort, so the mixing energy may be too low, and the departure from Vegard's law may be the distortion's.", "Among measured and predicted phases the hull is of Ba5Ir2O9 (P321), Ba2SnO4 (I4/mmm) and Ba4Ir3O10 (Cmce), and lies 10 meV per atom below the end members in this structure, from which the mixing energy is taken.", "The mixing energy takes the end members on the cell's own k-points, and would be −0.3 meV per atom with them on their usual meshes. In our tests on small cells of metals, the k-points left errors of up to 4 meV per atom in the mixing energy.", "The cell's spins were started in the ferromagnetic order that was found for Ba2IrO4. No other start was tried, so a lower state may exist, and a real alloy's spins may be disordered. The mixing energy is taken from each end member's own lowest state, which for Ba2SnO4 has no moments.", "The structure is the supercell's average, in Ba2IrO4's symmetry, and the atoms lie up to 0.09 Å from its sites. A learned potential took the relaxation's first steps, and DFT finished it."]}, "run_times": {"this_property": ["r²SCAN single point, 14 runs: from 4 s (7 atoms, 243 k-points, light settings) to 15 s (7 atoms, 1,152 k-points, spin-polarised) on 4 vCPUs (AMD EPYC), summing to 1.7 min.", "r²SCAN single point, 6 runs (spin-polarised): from 7 s (14 atoms, 144 k-points, light settings) to 27 s (14 atoms, 576 k-points) on 16 vCPUs (AMD EPYC), summing to 85 s.", "r²SCAN relaxation, 8 runs (spin-polarised): from 8 s (7 atoms, 400 k-points, 5 steps) to 68 s (28 atoms, 288 k-points, 3 steps) on 16 vCPUs, summing to 4.0 min.", "r²SCAN single point with band energies (7 atoms, 1,152 k-points, bands at 184 k-points, spin-polarised): 17 s on 16 vCPUs (AMD EPYC).", "r²SCAN single point with density of states (7 atoms, 147 k-points, 1,176-point k-mesh for the density of states, spin-polarised): 54 s on 4 vCPUs (AMD EPYC).", "r²SCAN+SOC single point with density of states (7 atoms, 147 k-points, 1,176-point k-mesh for the density of states): 19 s on 16 vCPUs (AMD EPYC).", "The learned potential PET-MAD, first guess at the structure, which DFT may not use (7 atoms): 10 s on 4 vCPUs (Intel Xeon).", "r²SCAN single point, 4 runs (7 atoms): from 8 s (72 k-points, spin-polarised) to 96 s (960 k-points, spin-polarised) on 4 vCPUs (Intel Xeon), summing to 2.9 min.", "r²SCAN single point (105 atoms, 4×4×4 k-mesh, spin-polarised): 13 min on 16 vCPUs (Intel Xeon).", "r²SCAN relaxation (7 atoms, 72 k-points, 5 steps): 8 s on 4 vCPUs (Intel Xeon).", "r²SCAN relaxation (105 atoms, 3×3×3 k-mesh, spin-polarised, 8 steps): 15 min on 16 vCPUs (Intel Xeon).", "r²SCAN single point with band energies, 3 runs (7 atoms, 72 k-points): from 7 s (bands at 14 k-points) to 12 s (bands at 61 k-points) on 4 vCPUs (Intel Xeon), summing to 26 s.", "The learned potential PET-OMat, relaxations of the shaken end members, with the choice of their supercell (105 atoms): 53 s on 4 vCPUs (Intel Xeon).", "icet and the learned potential PET-OMat, search for a special quasirandom structure, and its relaxation to start DFT from (105 atoms): 28 s on 4 vCPUs (Intel Xeon).", "Together these used 9.6 vCPU-hours.", "Of these, the runs added for a random alloy's supercell (methods run: r²SCAN, a learned potential) used 9.4 vCPU-hours.", "A calculation may also rest on runs that weren't added for it.", "Its runs, timed or not, include those on its pure end members."]}}